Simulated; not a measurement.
{"formula": "CaCu3In2", "space_group": "Cmcm", "property": "relaxed structure and formation energy", "method": {"name": "r²SCAN", "program": "dft", "known_error": "On alloys and other crystals with few anions or none in our tests, it missed measured formation enthalpies by 0.05 eV per atom and volumes by 1.5% on average. Its competing phases and elements may have used any of our builds. Put on one zero, their energies agreed within 0.13 meV per atom in nine of ten, but about one magnetic run in fifty ended in another state."}, "notes": ["The hull is built from a list of measured and predicted phases of these elements, in the same method. Most of those were relaxed by a learned potential and then loosely by DFT, which in a few left the potential's cell as it was.", "In our tests the cohesive energies of 22 transition metals missed by 0.4 eV per atom on average, and a compound carries its elements' errors in proportion.", "The states at the Fermi level are averaged over about 0.1 eV.", "A label such as Cu1 counts that element's sites, in the structure's order.", "The formation energy is relative to fcc Ca, fcc Cu and tetragonal In.", "Our list of phases has no other structure of this formula, so none was compared."], "caution": "Some of these results are doubtful; see the notes after them.", "values": {"formation_energy_eV_per_atom": -0.138, "energy_above_hull_meV_per_atom": 159, "cohesive_energy_eV_per_atom": 3.23, "band_gap_eV": 0.0, "states_at_fermi_level_per_eV_per_atom": 0.41, "unenhanced_sommerfeld_coefficient_mJ_per_K2_per_mol_of_atoms": 0.96, "density_g_per_cm3": 6.6, "volume_Å3_per_atom": 19.3, "magnetic_order": "none", "dimensions_of_bonding": 3, "is_polar": false, "nearest_neighbours_Å": {"Cu–Cu": 2.36, "Cu–In": 2.64, "Ca–Cu": 2.95}, "neighbours": {"Ca": "7 Cu (1 at 2.95, 2 at 3.08 and 4 at 3.24 Å) and 4 In at 3.50 Å", "Cu1": "2 Cu at 2.36 Å (66° apart), 4 In at 2.66 Å and 1 Ca at 2.95 Å", "Cu2": "2 Cu at 2.36 and 2.58 Å, 4 In (2 at 2.64 and 2 at 2.94 Å) and 3 Ca (1 at 3.08 and 2 at 3.24 Å)", "In": "6 Cu (2 at 2.64, 2 at 2.66 and 2 at 2.94 Å), 2 In at 2.96 Å and 2 Ca at 3.50 Å"}, "shortest_distances_of_other_pairs_Å": {"Ca–Ca": 3.96}, "lowest_mixture_of_other_formulas": [{"formula": "CaIn2", "space_group": "P6_3/mmc", "share_of_atoms": 0.5, "formation_energy_eV_per_atom": -0.594, "structure_is_from": "the Materials Project"}, {"formula": "Cu", "share_of_atoms": 0.5}], "energy_above_that_mixture_meV_per_atom": 159}, "structure": {"cell": {"a": 10.127, "b": 7.721, "c": 5.925}, "sites": [["Ca", "4c", 0, 0.1704, 0.25], ["Cu", "4c", 0, 0.5523, 0.25], ["Cu", "8g", 0.1276, 0.8078, 0.25], ["In", "8e", 0.2853, 0, 0]], "relaxed_in": "r²SCAN", "before_relaxation": {"source": "a guess, made by putting other elements into a known structure and scaling its cell", "space_group": "Cmcm", "cell": {"a": 10.73, "b": 8.22, "c": 5.429}, "sites": [["Ca", "4c", 0, 0.1673, 0.25], ["Cu", "4c", 0, 0.5773, 0.25], ["Cu", "8g", 0.1991, 0.7715, 0.25], ["In", "8e", 0.3028, 0, 0]]}}, "notes_on_the_results": {"notes": ["DFT reaches this structure both by itself and after a learned potential has taken the relaxation's first steps. No distortion of lower symmetry was looked for, except any that an order of spins or orbitals brings, so the crystal may be unstable against one.", "The crystal's relaxation moved far from the starting structure.", "No lower state came from starting with parallel spins."]}, "run_times": {"relaxation_and_ground_state": ["The learned potential PET-MAD, first guess at the structure, which DFT may not use (12 atoms): 15 s on 4 vCPUs (Intel Xeon).", "r²SCAN single point, 5 runs (12 atoms): from 11 s (144 k-points, light settings) to 19 s (144 k-points, spin-polarised, light settings) on 4 vCPUs (AMD EPYC), summing to 75 s.", "r²SCAN single point (12 atoms, 420 k-points): 9 s on 16 vCPUs (AMD EPYC).", "r²SCAN relaxation, 2 runs (12 atoms, 4 steps): 9 s (180 k-points) and 17 s (420 k-points) on 16 vCPUs (AMD EPYC).", "r²SCAN relaxation, 2 runs (12 atoms): 15 s (72 k-points, 4 steps) and 28 s (75 k-points, 9 steps) on 4 vCPUs (AMD EPYC).", "r²SCAN single point with band energies (12 atoms, 192 k-points, bands at 197 k-points): 17 s on 16 vCPUs (AMD EPYC).", "Together these used 23 vCPU-minutes."]}}